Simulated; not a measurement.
{"formula": "C8H5ClN2O", "space_group": "P2_1/c", "property": "relaxed structure and formation energy", "method": {"name": "r²SCAN+rVV10", "program": "dft", "known_error": "On molecular and organic crystals with hydrogen in our tests, none with a Hubbard U, it put 14 formation energies 0.1 eV per atom below their measured enthalpies, and made volumes 5% too small, on average. Its competing phases and elements may have used any of our builds. Put on one zero, their energies agreed within 0.13 meV per atom in nine of ten, but about one magnetic run in fifty ended in another state."}, "notes": ["The hull is built from a list of measured and predicted phases of these elements, in the same method. Most of those were relaxed by a learned potential and then loosely by DFT, which in a few left the potential's cell as it was.", "The formation energy leaves out zero-point energy, which matters with so much hydrogen, and in our tests those of compounds rich in N–H bonds lay 0.06 to 0.19 eV per atom below their measured enthalpies.", "The cohesive energy is relative to free atoms, and not to free molecules.", "An organic compound can lie far above the hull and still keep, since its bonds change only over high barriers.", "The groups are judged by their atoms' distances, and leave out bonds to metals.", "A label such as C1 counts that element's sites, in the structure's order.", "The formation energy is relative to graphite, H₂ molecules, O₂ molecules, N₂ molecules and Cl₂ molecules.", "Our list of phases has no other structure of this formula, so none was compared.", "In a crystal of molecules, the gap in r²SCAN+rVV10 was typically 35 to 45% narrower than by G₀W₀ in our tests."], "structure": {"cell": {"a": 5.619, "b": 4.754, "c": 26.127, "beta": 91.9}, "sites": [["C", "4e", 0.0081, 0.1083, 0.3763], ["C", "4e", 0.0265, 0.2203, 0.5604], ["C", "4e", 0.043, 0.0631, 0.8064], ["C", "4e", 0.0831, 0.7327, 0.1688], ["C", "4e", 0.2015, 0.6409, 0.9637], ["C", "4e", 0.2305, 0.2011, 0.397], ["C", "4e", 0.2642, -0.0206, 0.8273], ["C", "4e", 0.3594, 0.0885, 0.8726], ["H", "4e", 0.0266, 0.468, 0.7286], ["H", "4e", 0.1231, 0.1118, 0.0417], ["H", "4e", 0.2545, 0.6619, 0.1839], ["H", "4e", 0.4729, 0.1449, 0.4591], ["H", "4e", 0.4698, 0.5167, 0.612], ["O", "4e", 0.2848, 0.7407, 0.5028], ["N", "4e", 0.1188, 0.1017, 0.6009], ["N", "4e", 0.3161, 0.0758, 0.4411], ["Cl", "4e", 0.4223, 0.7698, 0.294]], "relaxed_in": "r²SCAN+rVV10", "before_relaxation": {"source": "a measured one from the Crystallography Open Database", "space_group": "P2_1/c", "cell": {"a": 5.678, "b": 4.727, "c": 26.87, "beta": 93.08}, "sites": [["C", "4e", 0.0122, 0.0911, 0.3757], ["C", "4e", 0.0243, 0.227, 0.5606], ["C", "4e", 0.0449, 0.0893, 0.8064], ["C", "4e", 0.0797, 0.7083, 0.169], ["C", "4e", 0.2014, 0.6416, 0.9638], ["C", "4e", 0.2308, 0.1866, 0.396], ["C", "4e", 0.2633, 0.0027, 0.827], ["C", "4e", 0.3588, 0.1066, 0.8718], ["H", "4e", 0.0159, 0.5119, 0.7234], ["H", "4e", 0.1078, 0.1299, 0.0456], ["H", "4e", 0.2262, 0.6492, 0.1823], ["H", "4e", 0.454, 0.121, 0.4565], ["H", "4e", 0.4971, 0.5415, 0.6147], ["O", "4e", 0.2793, 0.7497, 0.5034], ["N", "4e", 0.1163, 0.1189, 0.6013], ["N", "4e", 0.3172, 0.0674, 0.4405], ["Cl", "4e", 0.4204, 0.7447, 0.294]]}}, "values": {"formation_energy_eV_per_atom": -0.14, "energy_above_hull_meV_per_atom": 277, "cohesive_energy_eV_per_atom": 5.26, "band_gap_eV": 2.49, "gap_is_direct": true, "least_direct_gap_eV": 2.49, "density_g_per_cm3": 1.72, "volume_Å3_per_atom": 10.26, "magnetic_order": "none", "covalent_groups_of_non_metals_per_formula_unit": {"C8H5ClN2O": 1}, "dimensions_of_bonding": 0, "is_polar": false, "nearest_neighbours_Å": {"H–N": 1.04, "C–H": 1.08, "C–O": 1.24, "C–N": 1.29, "C–C": 1.38, "C–Cl": 1.73}, "neighbours": {"C1 and C6": "1 N at 1.37 Å and 2 C at 1.40 to 1.42 Å", "C2": "1 H at 1.09 Å, 1 N at 1.29 Å and 1 C at 1.46 Å (N–C–C 124°)", "C3, C4 and C8": "1 H at 1.08 Å and 2 C at 1.38 to 1.40 Å (C–C–C 118 to 121°)", "C5": "1 O at 1.24 Å, 1 N at 1.36 Å and 1 C at 1.46 Å", "C7": "2 C at 1.38 and 1.40 Å (123° apart) and 1 Cl at 1.73 Å", "H1, H2, H3 and H5": "1 C at 1.08 to 1.09 Å", "H4": "1 N at 1.04 Å, facing 1 O at 1.75 Å (N–H···O 172°)", "O": "1 C at 1.24 Å", "N1": "2 C at 1.29 and 1.37 Å (118° apart)", "N2": "1 H at 1.04 Å and 2 C at 1.36 and 1.37 Å (C–N–C 122°)", "Cl": "1 C at 1.73 Å"}, "lowest_mixture_of_other_formulas": [{"formula": "C", "share_of_atoms": 0.412}, {"formula": "NH4Cl", "space_group": "P-43m", "share_of_atoms": 0.353, "formation_energy_eV_per_atom": -0.706, "structure_is_from": "the Materials Project"}, {"formula": "C3H3O3N3", "space_group": "C2/c", "share_of_atoms": 0.235, "formation_energy_eV_per_atom": -0.711, "structure_is_from": "the Materials Project"}], "energy_above_that_mixture_meV_per_atom": 277}, "measured": ["Measured at 85 K: a = 5.678 Å, b = 4.727 Å, c = 26.870 Å and β = 93.08° (Carter et al., Langmuir : the ACS journal of surfaces and colloids, 2014; COD 4510381). The relaxed volume is 3.1% smaller. In the measured cell, the relaxed fractional coordinates put every atom but H within 0.13 Å of its measured place, and every H within 0.26 Å. A measured place of H is often rough, above all where it was found with X-rays, which hardly see H and put it too near the atom that it is bonded to."], "notes_on_the_results": {"notes": ["DFT reaches this structure both by itself and after a learned potential has taken the relaxation's first steps. No distortion of lower symmetry was looked for, except any that an order of spins or orbitals brings, so the crystal may be unstable against one.", "The strongest bonds, judged by their lengths, form separate C₈H₅ON₂Cl groups, and the shortest contact between those is H–O at 1.75 Å. Between atoms other than H it is O–N at 2.78 Å.", "No moments survive from a start with parallel spins.", "The band gap is direct, at the zone-boundary point k = (0.5, 0.5, −0.5). The valence bands are as high at a point near k = (0.33, 0.43, −0.33), to within 0.01 eV. The conduction bands are as low at the zone-boundary point k = (0.5, 0.5, 0), to within 0.01 eV. Here k is in the reciprocal axes of the conventional cell."]}, "run_times": {"relaxation_and_ground_state": ["The learned potential PET-MAD, first guess at the structure, which DFT may not use (68 atoms): 48 s on 4 vCPUs (AMD EPYC).", "r²SCAN+rVV10 single point, 2 runs (68 atoms, 18 k-points, spin-polarised): 33 to 35 s each on 16 vCPUs (Intel Xeon).", "r²SCAN+rVV10 relaxation, 5 runs (68 atoms): from 19 s (18 k-points, 2 steps) to 68 s (18 k-points, 15 steps) on 16 vCPUs (Intel Xeon), summing to 3.6 min.", "r²SCAN+rVV10 single point with band energies, 3 runs (68 atoms, 18 k-points): from 23 s (bands at 20 k-points) to 35 s (bands at 39 k-points) on 16 vCPUs (Intel Xeon), summing to 85 s.", "Together these used 1.7 vCPU-hours."]}}